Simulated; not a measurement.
{"material": "amorphous Si₇₀P₂₀Al₅Ge₅ oxide", "family": "silicate glasses and oxynitrides", "design": {"base": "Si", "second": "Ge", "second_percent": 5, "third": "Al", "third_percent": 5, "fourth": "P", "fourth_percent": 20, "nitrogen": 0}, "nominal_atomic_percent": {"Al": 1.63, "Ge": 1.63, "O": 67.48, "P": 6.5, "Si": 22.76}, "method": "One cell of this glass, which learned potentials quenched from the melt and DFT then relaxed. One cell's values scatter about the glass's. Springs kept the hot anions from pairing. So fast a quench leaves more disorder than a real glass has, and the composition may really crystallise or unmix. VASP then calculated the cells in r²SCAN+rVV10 at one k-point, without spin. A cell counts as relaxed if no force is over 0.15 eV/Å. A learned potential proposes how the ions follow a strain or a field, and directions in which it slides are pinned. That can leave one cell's modulus a fifth too high. The moduli are Voigt's averages, an upper bound. Neighbours are counted within 1.32 times the cation's usual distance to its three nearest anions, and their means are over the cations. The mean bond length averages each kind of bond's median. The formation energy is from the elements' crystals and molecules, whose runs had their own cutoff and k-meshes, with no correction. The electrons' responses are plain r²SCAN's. The spectrum is of independent electrons on a finer mesh, with the empty bands raised by HSE06's shift. Tauc's line is fitted where α is 30,000 to 200,000 per cm, and no gap is given where it ends well below the cells' lowest transitions. The index is at 633 nm, from ε∞ in a finite field, with that spectrum's dispersion.", "check_against_measurements": {"summary": "Against measurements on dense films and bulk glasses of oxides and oxynitrides, this method's mean error, and its root-mean-square error in a change, were: density 1% low and 5% (45 cases); Young's modulus 18% low and 21% (29 cases); index 1% high and 3% (34 cases); dielectric constant κ 3% low and 37% (76 cases); Tauc gap 13% low and 23% (31 cases, and 1 with no value). Over amorphous materials of all sorts, they were 1% high and 2% for 50 bond lengths, and 1% high and 13% for 53 coordination numbers. No formation energy or thermal conductivity was compared.", "properties": {"density": {"bar": "met", "least_change_taken_as_resolved": "12%"}, "Young's modulus": {"bar": "missed, with an error in a change of 21% (23% among films), against a bar of 11% and 64% for predicting no change", "least_change_taken_as_resolved": "26%"}, "refractive index": {"bar": "missed, with an error in a change of 4.1% among films, against a bar of 3.5% and 19% for predicting no change", "least_change_taken_as_resolved": "7%"}, "dielectric constant κ": {"bar": "missed, with an error in a change of 37% (45% among films), against a bar of 15% and 90% for predicting no change", "least_change_taken_as_resolved": "57%"}, "Tauc gap": {"bar": "missed, with an error in a change of 23%, against a bar of 9% and 39% for predicting no change", "least_change_taken_as_resolved": "26%"}, "mean bond length": {"bar": "missed, with an error in a change of 2.7% among films, against a bar of 2% and 22% for predicting no change", "least_change_taken_as_resolved": "4%"}, "mean coordination number": {"bar": "missed, with an error in a change of 13% (15% among films), against a bar of 10% and 69% for predicting no change", "least_change_taken_as_resolved": "17%"}}}, "atoms_in_the_cell": {"Al": 1, "Ge": 1, "O": 67, "P": 7, "Si": 23}, "density_g_per_cm3": 2.215, "youngs_modulus_gpa": 59.319, "mean_coordination": 4.062, "mean_bond_length_angstrom": 1.614, "formation_energy_ev_per_atom": -2.753, "static_dielectric_constant": 3.875, "refractive_index": 1.456, "tauc_gap_ev": 7.143, "bulk_modulus_gpa": 32.195, "shear_modulus_gpa": 24.863, "electronic_dielectric_constant": 2.098, "hse06_gap_between_levels_at_gamma_ev": 6.019, "failures": [], "structure_from_the_learned_potential": {"cubic_cell_side_angstrom": 11.481, "positions_angstrom": {"Al": [[11.349, 6.775, 10.963]], "Ge": [[2.062, 10.653, 7.238]], "O": [[5.879, 1.502, 6.647], [2.138, 7.858, 1.654], [4.305, 10.863, 2.697], [1.087, 9.663, 8.237], [5.968, 0.241, 4.444], [7.755, 8.888, 5.171], [1.684, 9.945, 3.342], [10.841, 7.095, 2.746], [5.979, 9.223, 6.947], [10.175, 7.747, 0.402], [2.491, 0.489, 10.322], [1.428, 2.519, 5.332], [8.325, 8.474, 7.492], [10.185, 8.843, 9.03], [1.473, 3.265, 2.541], [5.102, 9.394, 4.675], [8.789, 8.582, 2.654], [6.265, 6.506, 8.227], [1.043, 5.579, 3.967], [3.499, 3.585, 6.709], [11.463, 10.644, 10.454], [8.023, 7.722, 9.829], [0.344, 1.409, 9.651], [8.034, 5.094, 9.618], [8.147, 4.562, 5.302], [4.265, 7.454, 6.767], [2.874, 8.575, 5.106], [2.884, 5.447, 2.029], [1.224, 10.402, 5.682], [5.445, 3.311, 8.485], [9.576, 5.089, 7.469], [9.779, 3.173, 9.275], [2.917, 2.949, 9.142], [3.556, 6.5, 11.431], [5.947, 6.395, 10.804], [10.704, 1.138, 5.032], [7.109, 1.131, 8.837], [5.068, 8.591, 0.315], [1.505, 10.958, 0.806], [9.646, 0.651, 8.412], [1.141, 5.894, 0.348], [0.641, 1.797, 0.443], [6.72, 9.995, 2.97], [10.515, 3.024, 2.156], [11.27, 2.348, 7.337], [10.96, 9.752, 2.085], [3.852, 1.694, 4.944], [10.596, 3.76, 5.308], [3.688, 10.113, 6.978], [8.543, 2.529, 0.553], [7.912, 10.83, 6.884], [4.526, 0.899, 8.855], [4.357, 7.781, 9.463], [0.83, 8.007, 10.193], [8.078, 10.172, 9.342], [9.059, 1.163, 2.654], [9.03, 10.771, 4.26], [10.258, 6.294, 5.217], [0.497, 8.176, 4.78], [3.85, 5.436, 8.48], [2.207, 0.83, 7.663], [8.309, 1.881, 5.006], [3.182, 4.156, 4.248], [10.574, 5.69, 9.86], [8.196, 3.496, 2.894], [6.098, 2.979, 4.481], [0.416, 0.734, 2.77]], "P": [[5.373, 10.513, 3.603], [2.348, 6.551, 1.033], [8.693, 8.799, 9.007], [9.034, 2.567, 1.914], [7.406, 9.39, 6.57], [4.733, 7.449, 10.975], [1.593, 9.263, 4.692]], "Si": [[4.657, 6.799, 8.176], [9.33, 0.864, 4.248], [0.446, 2.167, 1.966], [11.419, 6.725, 4.169], [8.119, 9.583, 3.675], [0.27, 9.344, 9.597], [2.087, 4.614, 3.167], [11.374, 2.421, 5.761], [2.957, 2.987, 5.328], [2.957, 1.313, 9.056], [0.971, 0.459, 10.972], [5.444, 1.627, 5.114], [7.065, 6.34, 9.621], [9.561, 4.759, 9.086], [10.652, 1.917, 8.757], [8.191, 0.065, 8.388], [9.643, 4.938, 5.873], [0.781, 10.719, 2.175], [7.686, 3.278, 4.434], [3.911, 3.853, 8.236], [5.735, 1.731, 8.227], [10.226, 8.317, 1.881], [4.294, 8.93, 6.049]]}}, "structure_relaxed_by_dft": {"cubic_cell_side_angstrom": 11.51, "positions_angstrom": {"Al": [[11.386, 6.81, 11.036]], "Ge": [[2.062, 10.644, 7.325]], "O": [[5.777, 1.241, 6.558], [2.241, 7.901, 1.674], [4.206, 10.704, 2.76], [0.953, 9.727, 8.253], [5.999, 0.481, 4.073], [7.753, 8.85, 5.196], [1.613, 9.961, 3.361], [10.915, 7.253, 2.837], [6.046, 9.142, 7.078], [10.222, 7.782, 0.453], [2.472, 0.507, 10.374], [1.379, 2.457, 5.221], [8.416, 8.483, 7.51], [10.189, 8.814, 9.15], [1.479, 3.301, 2.43], [5.225, 9.834, 4.972], [8.792, 8.626, 2.667], [6.308, 6.477, 8.19], [1.042, 5.574, 3.904], [3.35, 3.529, 6.675], [11.468, 10.65, 10.531], [7.992, 7.744, 9.83], [0.324, 1.362, 9.661], [8.083, 5.105, 9.613], [8.205, 4.626, 5.428], [4.323, 7.453, 6.696], [3.069, 8.743, 5.021], [2.938, 5.48, 2.011], [1.32, 10.409, 5.717], [5.447, 3.233, 8.257], [9.721, 5.143, 7.533], [9.841, 3.17, 9.268], [2.972, 2.937, 9.154], [3.552, 6.525, 11.414], [5.936, 6.367, 10.764], [10.659, 1.107, 5.062], [7.118, 1.109, 8.735], [5.09, 8.6, 0.185], [1.5, 11.019, 0.839], [9.666, 0.652, 8.365], [1.153, 5.963, 0.413], [0.51, 1.776, 0.439], [6.652, 9.935, 3.02], [10.521, 3.049, 2.233], [11.357, 2.307, 7.336], [10.932, 9.864, 2.088], [3.841, 1.698, 4.862], [10.614, 3.749, 5.348], [3.664, 9.994, 7.224], [8.515, 2.66, 0.659], [7.929, 10.805, 6.861], [4.541, 0.864, 8.898], [4.355, 7.724, 9.4], [0.84, 8.023, 10.229], [8.114, 10.196, 9.33], [9.022, 1.224, 2.718], [8.924, 10.817, 4.283], [10.373, 6.311, 5.262], [0.709, 8.125, 4.877], [3.899, 5.393, 8.374], [2.237, 0.806, 7.698], [8.283, 1.912, 5.104], [3.16, 4.137, 4.203], [10.605, 5.686, 9.978], [8.229, 3.559, 3.029], [6.103, 3.1, 4.655], [0.423, 0.779, 2.807]], "P": [[5.363, 10.613, 3.613], [2.398, 6.598, 1.038], [8.711, 8.807, 9.037], [9.024, 2.641, 2.013], [7.44, 9.35, 6.602], [4.736, 7.439, 10.913], [1.701, 9.299, 4.708]], "Si": [[4.697, 6.767, 8.103], [9.259, 0.876, 4.306], [0.411, 2.19, 1.964], [0.012, 6.765, 4.209], [8.077, 9.583, 3.701], [0.24, 9.358, 9.656], [2.097, 4.626, 3.105], [11.384, 2.386, 5.755], [2.901, 2.95, 5.259], [2.978, 1.298, 9.098], [0.941, 0.453, 11.014], [5.435, 1.661, 5.044], [7.082, 6.327, 9.604], [9.63, 4.768, 9.136], [10.693, 1.898, 8.745], [8.22, 0.044, 8.345], [9.732, 4.973, 5.936], [0.759, 10.787, 2.205], [7.703, 3.35, 4.569], [3.908, 3.806, 8.149], [5.711, 1.629, 8.124], [10.248, 8.4, 1.918], [4.375, 9.014, 6.147]]}}, "run_times": ["melt and quench on the learned potential PET-MAD-S 1.6 (with VASP's single points, to correct its pressure), 6 runs (98 to 102 atoms): 8,544 to 16,786 s each on 4 vCPUs (AMD EPYC).", "r²SCAN+rVV10 relaxation in VASP, 6 runs (98 to 102 atoms): 322 to 1,959 s each on 16 vCPUs (AMD EPYC, Intel Xeon).", "r²SCAN response to a field in VASP, 4 runs (98 to 102 atoms): 1,384 to 1,868 s each on 16 vCPUs (AMD EPYC).", "r²SCAN+rVV10 force constants in VASP, 4 runs (98 to 102 atoms): 959 to 1,209 s each on 16 vCPUs (AMD EPYC, Intel Xeon).", "r²SCAN+rVV10 elastic constants in VASP, 6 runs (98 to 102 atoms): 1,494 to 3,534 s each on 16 vCPUs (AMD EPYC, Intel Xeon).", "HSE06 levels in VASP, 4 runs (98 to 102 atoms): 138 to 234 s each on 16 vCPUs (AMD EPYC, Intel Xeon).", "r²SCAN optical spectrum in VASP, 4 runs (98 to 102 atoms): 390 to 1,462 s each on 16 vCPUs (AMD EPYC).", "r²SCAN response to a field in VASP (again, by damped steps, as the Born charges had missed their sum rule), 2 runs (99 to 102 atoms): 1,523 to 2,455 s each on 16 vCPUs (AMD EPYC, Intel Xeon)."]}